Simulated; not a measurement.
{"formula": "K2PbZn2Se4", "space_group": "C2/m", "property": "electric field gradients and quadrupole couplings", "method": {"name": "r²SCAN+rVV10", "program": "dft", "known_error": "In our tests on 74 crystals, 83 quadrupole couplings of various elements lay typically 10% from the measured ones, and within 25% four times in five, though small ones can be far off."}, "notes": ["The gradients are for atoms at rest. Vzz is the tensor's principal value of largest size. A coupling is the size of eQVzz/h, for the isotope's tabulated quadrupole moment Q (Stone, IAEA, INDC(NDS)-0833, 2021). A site's number counts its element's sites in the structure's order.", "Spin–orbit coupling is left out, which can move the gradients at and beside Pb. In our tests it moved some heavy elements' by next to nothing, and Bi's in Bi₂Se₃ by over half.", "We haven't compared a gradient at Pb with measurement, so the known error doesn't cover it.", "The remaining notes are on the crystal's structure and ground state.", "Without spin–orbit coupling, the gap in r²SCAN+rVV10 of a compound of Pb, Bi or Po can be far wider than the real one, as it is in PbTe and Bi₂Te₃.", "With spin–orbit coupling a gap in r²SCAN+rVV10 is usually too narrow, so it needn't be nearer the real one than the gap without."], "values": {"sites": {"K": {"Vzz_1e21_V_per_m2": -0.25, "asymmetry": 0.24, "isotope": "39K", "quadrupole_coupling_size_MHz": 0.364, "highest_NQR_line_MHz": 0.184}, "Pb": {"Vzz_1e21_V_per_m2": 28.4, "asymmetry": 0.03}, "Zn": {"Vzz_1e21_V_per_m2": -3.84, "asymmetry": 0.41, "Vzz_axis": "towards a neighbouring Se", "isotope": "67Zn", "quadrupole_coupling_size_MHz": 11.3, "highest_NQR_line_MHz": 3.3}, "Se1": {"Vzz_1e21_V_per_m2": -6.47, "asymmetry": 0.7}, "Se2": {"Vzz_1e21_V_per_m2": 12.0, "asymmetry": 0.38}}}, "structure": {"cell": {"a": 16.009, "b": 4.138, "c": 7.929, "beta": 111.03}, "sites": [["K", "4i", 0.1251, 0, 0.5381], ["Pb", "2a", 0, 0, 0], ["Zn", "4i", 0.3269, 0, 0.0224], ["Se", "4i", 0.2105, 0, 0.1768], ["Se", "4i", 0.472, 0, 0.2534]], "relaxed_in": "r²SCAN+rVV10", "starting_structure": "a calculated one from the Alexandria database"}, "ground_state": {"method": "r²SCAN+rVV10", "program": "dft", "energy_above_hull_meV_per_atom": 23, "magnetic_order": "none"}, "run_times": {"this_property": ["r²SCAN+rVV10 single point with electric field gradients (9 atoms, 160 k-points): 35 s on 4 vCPUs (Intel Xeon)."]}}